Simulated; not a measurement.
{"formula": "Gd3MnI3", "space_group": "P2_1/m", "property": "surface energy and work function", "of": {"face": "(0 0 1)", "termination": "I, with I at 0.43 Å and Gd at 0.99 Å beneath it as cut"}, "method": {"name": "r²SCAN+rVV10 on a slab", "program": "dft", "known_error": "In our r²SCAN tests on four faces of Fe and Ni, work functions were 0.25 to 1.0 eV too low, and Fe's mean surface energy matched measurement; other magnets' are untested."}, "notes": ["The slab was started in the crystal's magnetic order, and no other was tried at the face.", "The surface stress is rough: in our test on one face of a metal, it went from 0.8 to 1.9 N/m with the mesh and the thickness.", "The moments are sizes, for each element's outermost atoms, however deep those lie. Each is within a sphere whose radius is about 0.4 of its atom's shortest bond, so a change in that bond at the face changes the value by that alone.", "The cut breaks 5.3 Gd–I (3.41 Å) bonds per nm², for the two new faces together.", "The values leave out spin–orbit coupling.", "The remaining notes are on the crystal's structure and ground state.", "Without a U, r²SCAN+rVV10 can turn an insulating oxide or halide with moments into a metal.", "r²SCAN+rVV10 can give a metal moments that are too large, or that the real one lacks, and can choose the wrong order."], "caution": "Some of these results are doubtful; see the notes after them.", "values": {"surface_energy_J_per_m2": 0.19, "work_function_eV": 3.34, "tensile_surface_stress_averaged_over_directions_N_per_m": 0.1, "outer_atoms_move_out_from_slab_middle_A": {"I": 0.1}, "moment_within_spheres_of_topmost_atoms_μB": {"Gd": 7.41, "Mn": 3.47}, "their_moment_within_spheres_in_the_crystal_μB": {"Gd": 7.43, "Mn": 3.48}}, "structure": {"cell": {"a": 8.802, "b": 4.251, "c": 12.243, "beta": 95.32}, "sites": [["Gd", "2e", 0.0898, 0.25, 0.3198], ["Gd", "2e", 0.1648, 0.25, 0.857], ["Gd", "2e", 0.739, 0.25, 0.8949], ["Mn", "2e", 0.0293, 0.25, 0.0659], ["I", "2e", 0.1509, 0.25, 0.5993], ["I", "2e", 0.5578, 0.25, 0.1368], ["I", "2e", 0.6502, 0.25, 0.6341]], "relaxed_in": "r²SCAN+rVV10", "starting_structure": "a calculated one from the Open Quantum Materials Database", "slab": {"atoms": 28, "thickness_A": 12.2, "surface_cell": {"a": 4.25, "b": 17.6, "gamma": 90.0}}}, "ground_state": {"method": "r²SCAN+rVV10", "program": "dft", "energy_above_hull_meV_per_atom": 0, "magnetic_order": "antiferromagnetic", "kind_of_order_is_decided_in_this_method": false}, "notes_on_the_results": {"notes": ["The atoms of so soft a crystal can stay where the learned potential left them, with forces under the limit, so the outer atoms' moves are unsure.", "The slab is bare and stoichiometric. A learned potential (PET-OMat, with Tb for Gd) chose its cut and starting positions, from which r²SCAN+rVV10 relaxed it. A reconstruction may have been missed, and no other thickness was tried.", "The remaining notes are on the crystal's structure and ground state.", "The magnetic order is undecided, since the lowest states are too close to rank with confidence."]}, "run_times": {"this_property": ["The learned potential PET-OMat, first guess at the structure, which DFT may not use (28 atoms): 10 s on 4 vCPUs (Intel Xeon).", "The learned potential PET-OMat, screening and relaxations of candidate slabs, 3 runs (at most 96 atoms): from 62 s (1 face) to 6.6 min (12 faces) on 16 vCPUs (AMD EPYC), summing to 8.8 min.", "r²SCAN+rVV10 relaxation in a fixed cell, 3 runs (spin-polarised, cell with vacuum): from 63 s (28 atoms, 27 k-points, 4 steps) to 6.0 min (56 atoms, 18 k-points, 6 steps) on 16 vCPUs (Intel Xeon), summing to 13 min.", "r²SCAN+rVV10 single point, 6 runs (spin-polarised): from 2.4 min to 8.4 min (both of those: 28 atoms, 52 k-points, cell with vacuum) on 16 vCPUs (Intel Xeon), summing to 25 min.", "Together these used 12 vCPU-hours.", "These runs were for 3 cuts of its faces together."]}}